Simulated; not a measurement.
{"material": "Mo₂C on Ge(001)", "family": "metallic compounds on silicon and germanium", "design": {"semiconductor": "Ge", "face": "(001)", "contact": "Mo2C"}, "name": "Mo₂C on Ge(001)", "semiconductor": "Ge", "semiconductor_face": "(001)", "contact": "Mo2C", "contact_structure": "ζ-Fe₂N type", "contact_space_group": "Pbcn", "spin": "none, so any magnetic order is left out", "terminating_element": null, "segregated_element": null, "method": "Periodic cells of alternating semiconductor and contact, each with two interfaces and its own orientation of the contact, which takes the strain. The learned potential PET-MAD chose each cell's endings and arrangement. Our DFT code then relaxed all but the semiconductor's middle in r²SCAN (PAW, 480 eV). A barrier joins r²SCAN's Fermi level to the bulk's HSE06 band edges through the electrostatic potential in that middle, with spin–orbit coupling in the valence edge. It and the interface energy are means of the cell's two interfaces. The interface energy is against the bulk semiconductor and the strained contact, whose strain energy is the learned potential's, at the chemical potentials given, which are in the middle of any range that is left free, and against the pure element for any added atoms. That with no reservoir has each cell at the potentials that favour it least, of those that the two crystals allow. A relaxation has settled once its forces are under 0.12 eV/Å and the next step promises under 0.03 eV, or once they are under 0.35 eV/Å and two steps have gained under 0.03 eV.", "check_against_measurements": {"summary": "This method failed its comparison with measurements on such contacts. Against published barriers of 12 compound contacts on Si and Ge, half of them sputtered nitrides and most with one reading, it was 0.30 eV off (root mean square). The difference between two contacts was 0.36 eV off, which is worse than the 0.26 eV of predicting none, and had the right sign in only 7 of 18 pairs that differ by 0.2 eV or more. Three of the nitrides, including the worst miss, had an amorphous layer at the interface, which the calculation lacks, but it fails without them too. SiGe and interface energies are unchecked. So these values are this method's, and aren't known to be a real contact's.", "properties": {}}, "known_limit": "In the comparison with measurements, six of the seven contacts on Ge whose electron barriers were calculated under 0.35 eV measure 0.49 to 0.60 eV. So a low calculated electron barrier on Ge, or a high one for holes, is probably not a real contact's.", "notes": ["every interface is clean and at 0 K; the search lets the outer 3 to 4 Å of each crystal mix, which for a reactive metal can take up most or all of the contact, as that may be only 11 Å thick", "the search is short and can miss the lowest arrangement, and the barriers have no image lowering or band bending", "the k-mesh is shifted to leave out the zone's centre, so states at a band's very edge aren't sampled; a negative barrier means that the Fermi level lies in the band, and its size is rough", "VASP supplied the band edges' small steps from the k-mesh to the true extrema, and the spin–orbit shift"], "caution": "Some of these results are doubtful; see the notes after them.", "electron_barrier_eV": 0.54, "hole_barrier_eV": 0.12, "hse06_band_gap_eV": 0.65, "interface_energy_J_per_m2": 1.69, "interface_energy_with_no_reservoir_J_per_m2": 1.78, "values_are": "means over the cells", "cells_without_a_result": 0, "barrier_standard_error_eV": 0.1, "barrier_standard_error_is": "from the 0.14 eV by which such a contact's cells usually scatter", "chemical_potentials_against_the_elements_eV": {"Ge": 0.0, "Mo": -0.13, "C": -0.26}, "cells": [{"contact_face": "(011)", "contact_strains_percent": [3.1, -3.4], "area_angstrom2": 112.7, "formula": "C35Ge118Mo81", "electron_barrier_eV": 0.57, "hole_barrier_eV": 0.08, "interface_energy_J_per_m2": 1.76, "rough_electron_barriers_at_the_semiconductors_upper_and_lower_faces_from_the_field_in_its_middle_eV": [0.66, 0.48], "depth_of_the_deepest_atom_whose_bonding_differs_from_the_bulks_angstrom": 4.3, "k_mesh": [4, 2, 1], "largest_force_eV_per_angstrom": 0.1, "relaxation_settled": true, "thickest_mixed_layer_angstrom": 0.8, "contact_atoms": 116, "contact_atoms_over_3.6_angstrom_from_the_semiconductors": 65, "structure_from_the_learned_potential": {"lattice_angstrom": [[4.013, 8.027, 0.0], [-12.04, 4.013, 0.0], [0.952, 0.838, 36.491]], "species": ["C", "C", "C", "Mo", "Mo", "Mo", "Mo", "Mo", "Mo", "C", "C", "C", "Mo", "Mo", "Mo", "Mo", "Mo", "Mo", "C", "C", "Mo", "Mo", "Mo", "Mo", "Mo", "Mo", "Ge", "C", "Mo", "Ge", "Mo", "Ge", "Ge", "Ge", "Ge", "Ge", "Ge", "Ge", "Ge", "Ge", "Ge", "Ge", "Ge", "Ge", "Ge", "Ge", "Ge", "Ge", "Ge", "Ge", "Ge", "Ge", "Ge", "Ge", "Ge", "Ge", "Ge", "Ge", "Ge", "Ge", "Ge", "Ge", "Ge", "Ge", "Ge", "Ge", "Ge", "Ge", "Ge", "Ge", "Ge", "Ge", "Ge", "Ge", "Ge", "Ge", "Ge", "Ge", "Ge", "Ge", "Ge", "Ge", "Ge", "Ge", "Ge", "Ge", "Ge", "Ge", "Ge", "Ge", "Ge", "Ge", "Ge", "Ge", "Ge", "Ge", "Ge", "Ge", "Ge", "Ge", "Ge", "Ge", "Ge", "Ge", "Ge", "Ge", "Ge", "Ge", "Ge", "Ge", "Ge", "Ge", "Ge", "Ge", "Ge", "Ge", "Ge", "Ge", "Ge", "Ge", "Ge", "Ge", "Ge", "Ge", "Ge", "Ge", "Ge", "Ge", "Ge", "Ge", "Ge", "Ge", "Ge", "Ge", "Ge", "Ge", "Ge", "Ge", "Ge", "Ge", "Ge", "Ge", "Ge", "Mo", "Ge", "Ge", "Ge", "Ge", "Mo", "Mo", "Mo", "Mo", "Mo", "Mo", "C", "C", "Mo", "Mo", "Mo", "Mo", "Mo", "Mo", "C", "C", "C", "Mo", "Mo", "Mo", "Mo", "Mo", "Mo", "C", "C", "C", "Mo", "Mo", "Mo", "Mo", "Mo", "Mo", "C", "C", "C", "Mo", "Mo", "Mo", "Mo", "Mo", "Mo", "C", "C", "C", "Mo", "Mo", "Mo", "Mo", "Mo", "Mo", "C", "C", "C", "Mo", "Mo", "Mo", "Mo", "Mo", "Mo", "C", "C", "C", "Mo", "Mo", "Mo", "Mo", "Mo", "Mo", "C", "C", "C", "Mo", "Mo", "Mo", "Mo", "Mo", "Mo", "C", "C", "C", "Mo", "Mo", "Mo", "Mo", "Mo", "Mo"], "cartesian_positions_angstrom": [[-0.648, 6.054, -16.548], [-9.994, 6.039, -16.5], [-3.331, 10.149, -16.374], [-7.875, 5.948, -16.257], [1.456, 5.989, -16.226], [-5.249, 1.961, -16.127], [-5.052, 4.766, -15.962], [-7.806, 8.765, -15.809], [1.554, 8.8, -15.742], [-0.325, 0.607, -15.452], [-2.991, 4.564, -15.476], [-5.739, 8.556, -15.375], [-0.903, 4.459, -15.243], [-3.593, 8.454, -15.157], [-10.218, 4.492, -15.095], [-10.242, 7.404, -14.903], [-0.863, 7.364, -14.918], [-7.584, 3.382, -14.742], [-9.393, 9.194, -14.522], [-0.2, 9.244, -14.492], [-5.933, 6.692, -14.383], [-8.5, 10.98, -14.198], [-3.205, 2.929, -14.125], [-5.812, 9.986, -13.89], [-0.475, 1.95, -13.827], [-3.198, 5.833, -13.834], [-8.393, 5.996, -13.692], [0.319, 3.843, -13.556], [0.961, 5.772, -13.492], [-5.378, 4.267, -13.373], [-1.772, 9.75, -13.13], [1.709, 8.249, -12.902], [-4.177, 8.2, -12.649], [-10.833, 4.239, -12.52], [-1.441, 7.28, -12.496], [-1.544, 4.115, -12.484], [-8.148, 2.86, -11.866], [-7.857, 10.071, -11.735], [-3.584, 1.96, -11.606], [-3.995, 6.071, -11.351], [-8.098, 5.412, -11.326], [0.017, 2.068, -11.252], [-0.162, 5.722, -11.049], [-6.004, 2.04, -10.335], [-5.928, 10.108, -10.124], [2.155, 5.981, -10.066], [-6.062, 5.997, -10.036], [-9.992, 6.098, -9.898], [-1.951, 1.988, -9.777], [-2.153, 6.018, -9.652], [-5.984, 3.958, -8.663], [-5.999, 8.068, -8.657], [-2.023, 8.192, -8.598], [-10.073, 4.018, -8.552], [-9.936, 8.091, -8.499], [1.998, 7.938, -8.511], [-2.032, 3.974, -8.341], [-8.012, 3.994, -7.187], [-4.025, 8.074, -7.159], [-0.032, 8.043, -7.126], [-7.938, 8.043, -7.11], [4.009, 8.011, -7.088], [0.064, 4.025, -7.073], [-4.085, 3.984, -7.058], [0.008, 2.003, -5.672], [-0.008, 6.042, -5.678], [-8.008, 6.001, -5.715], [-8.015, 10.029, -5.666], [-4.021, 1.987, -5.658], [-4.022, 6.048, -5.703], [-4.019, 10.053, -5.696], [-6.02, 10.033, -4.257], [-10.033, 6.02, -4.257], [-6.02, 2.007, -4.257], [-6.02, 6.02, -4.257], [2.007, 6.02, -4.257], [-2.007, 2.007, -4.257], [-2.007, 6.02, -4.257], [-10.033, 4.013, -2.838], [-10.033, 8.027, -2.838], [-6.02, 4.013, -2.838], [-6.02, 8.027, -2.838], [2.007, 8.027, -2.838], [-2.007, 4.013, -2.838], [-2.007, 8.027, -2.838], [-4.013, 8.027, -1.419], [-8.027, 4.013, -1.419], [0.0, 8.027, -1.419], [-4.013, 4.013, -1.419], [-8.027, 8.027, -1.419], [0.0, 0.0, -1.419], [0.0, 4.013, -1.419], [-4.013, 10.033, 0.0], [-8.027, 6.02, 0.0], [-4.013, 2.007, 0.0], [-4.013, 6.02, 0.0], [-8.027, 10.033, 0.0], [0.0, 2.007, 0.0], [0.0, 6.02, 0.0], [-2.007, 6.02, 1.419], [-6.02, 2.007, 1.419], [2.007, 6.02, 1.419], [-2.007, 2.007, 1.419], [-6.02, 6.02, 1.419], [-6.02, 10.033, 1.419], [-10.033, 6.02, 1.419], [-2.007, 8.027, 2.838], [-6.02, 4.013, 2.838], [2.007, 8.027, 2.838], [-2.007, 4.013, 2.838], [-6.02, 8.027, 2.838], [-10.033, 4.013, 2.838], [-10.033, 8.027, 2.838], [0.0, 4.013, 4.257], [0.0, 8.027, 4.257], [-8.027, 8.027, 4.257], [0.0, 0.0, 4.257], [-4.013, 4.013, 4.257], [-4.013, 8.027, 4.257], [-8.027, 4.013, 4.257], [-0.052, 6.011, 5.672], [-3.989, 2.055, 5.599], [-7.993, 10.034, 5.739], [0.015, 1.958, 5.768], [-4.035, 6.003, 5.667], [-4.052, 10.009, 5.616], [-8.085, 6.048, 5.804], [-2.012, 9.939, 6.905], [1.958, 6.0, 7.093], [-2.081, 2.055, 7.132], [-2.059, 5.95, 7.123], [-5.976, 6.016, 7.203], [-5.905, 9.845, 7.223], [-10.13, 5.95, 7.454], [0.789, 8.149, 8.267], [-6.126, 3.825, 8.394], [-1.851, 8.01, 8.435], [1.224, 4.063, 8.587], [-1.749, 4.014, 8.666], [-5.08, 7.898, 8.692], [-12.031, 4.332, 9.073], [-8.899, 2.988, 9.155], [-7.747, 6.446, 9.662], [2.194, 6.465, 9.636], [-3.982, 5.621, 9.895], [-7.224, 9.39, 9.952], [-4.701, 2.632, 10.049], [-1.974, 1.229, 10.399], [-9.924, 4.996, 10.43], [-3.263, 8.892, 10.463], [-0.288, 4.997, 10.551], [-0.268, 7.975, 10.72], [-7.142, 3.913, 10.773], [-9.698, 7.916, 10.904], [-6.303, 5.752, 11.022], [-8.923, 9.757, 11.306], [-2.695, 3.697, 11.291], [-5.455, 7.57, 11.355], [-8.089, 11.596, 11.6], [-5.479, 10.522, 11.754], [-0.091, 2.564, 11.85], [-2.695, 6.624, 11.898], [-0.619, 6.391, 12.037], [-3.351, 10.291, 12.021], [-10.043, 6.268, 12.079], [-7.928, 6.133, 12.458], [1.438, 6.233, 12.498], [-5.284, 2.193, 12.475], [-5.159, 5.007, 12.68], [-7.808, 8.988, 12.859], [-2.46, 0.96, 12.884], [-3.028, 4.875, 13.001], [-5.71, 8.856, 13.037], [-0.338, 0.907, 13.142], [-0.899, 4.75, 13.382], [-3.618, 8.74, 13.404], [-10.252, 4.734, 13.436], [-7.552, 3.547, 13.743], [-10.231, 7.578, 13.77], [-0.838, 7.612, 13.76], [2.6, 5.439, 14.127], [-4.095, 1.466, 14.088], [-6.742, 5.417, 14.06], [3.414, 7.328, 14.468], [-3.275, 3.331, 14.369], [-5.938, 7.295, 14.41], [-5.916, 10.162, 14.713], [-0.58, 2.175, 14.754], [-3.265, 6.171, 14.686], [-9.136, 4.013, 15.101], [0.211, 4.058, 15.089], [-2.462, 8.05, 15.077], [0.991, 5.936, 15.372], [-5.691, 1.915, 15.358], [-8.36, 5.911, 15.346], [-8.256, 8.78, 15.74], [1.083, 8.819, 15.754], [-5.595, 4.743, 15.708], [-0.815, 0.598, 16.097], [-3.501, 4.592, 16.035], [-6.162, 8.605, 16.059], [-10.74, 4.472, 16.42], [-1.41, 4.49, 16.392], [-4.061, 8.513, 16.379], [1.365, 3.277, 16.716], [-1.328, 7.31, 16.713], [-7.998, 3.273, 16.722], [0.791, 7.208, 17.035], [-5.893, 3.172, 17.057], [-8.571, 7.17, 17.028], [2.906, 7.018, 17.382], [-3.794, 3.015, 17.381], [-6.463, 7.0, 17.341], [-6.371, 9.86, 17.759], [-1.026, 1.829, 17.789], [-3.692, 5.883, 17.702], [-0.244, 3.717, 18.011], [-2.922, 7.775, 18.023], [-9.588, 3.704, 18.06], [0.551, 5.61, 18.346], [-2.134, 9.652, 18.431], [-8.803, 5.595, 18.377], [-8.788, 8.462, 18.665], [0.563, 8.5, 18.667], [-6.142, 4.466, 18.699], [-7.974, 10.344, 19.031], [-2.642, 2.328, 19.067], [-5.304, 6.341, 18.969], [-1.848, 4.196, 19.296], [-4.525, 8.223, 19.349], [-11.188, 4.195, 19.376], [0.891, 3.034, 19.694], [-1.809, 7.067, 19.713], [-8.483, 3.022, 19.778]]}, "structure_relaxed_in_r2scan": {"lattice_angstrom": [[4.013, 8.027, 0.0], [-12.04, 4.013, 0.0], [0.906, 0.865, 36.418]], "species": ["C", "C", "C", "Mo", "Mo", "Mo", "Mo", "Mo", "Mo", "C", "C", "C", "Mo", "Mo", "Mo", "Mo", "Mo", "Mo", "C", "C", "Mo", "Mo", "Mo", "Mo", "Mo", "Mo", "Ge", "C", "Mo", "Ge", "Mo", "Ge", "Ge", "Ge", "Ge", "Ge", "Ge", "Ge", "Ge", "Ge", "Ge", "Ge", "Ge", "Ge", "Ge", "Ge", "Ge", "Ge", "Ge", "Ge", "Ge", "Ge", "Ge", "Ge", "Ge", "Ge", "Ge", "Ge", "Ge", "Ge", "Ge", "Ge", "Ge", "Ge", "Ge", "Ge", "Ge", "Ge", "Ge", "Ge", "Ge", "Ge", "Ge", "Ge", "Ge", "Ge", "Ge", "Ge", "Ge", "Ge", "Ge", "Ge", "Ge", "Ge", "Ge", "Ge", "Ge", "Ge", "Ge", "Ge", "Ge", "Ge", "Ge", "Ge", "Ge", "Ge", "Ge", "Ge", "Ge", "Ge", "Ge", "Ge", "Ge", "Ge", "Ge", "Ge", "Ge", "Ge", "Ge", "Ge", "Ge", "Ge", "Ge", "Ge", "Ge", "Ge", "Ge", "Ge", "Ge", "Ge", "Ge", "Ge", "Ge", "Ge", "Ge", "Ge", "Ge", "Ge", "Ge", "Ge", "Ge", "Ge", "Ge", "Ge", "Ge", "Ge", "Ge", "Ge", "Ge", "Ge", "Ge", "Ge", "Ge", "Mo", "Ge", "Ge", "Ge", "Ge", "Mo", "Mo", "Mo", "Mo", "Mo", "Mo", "C", "C", "Mo", "Mo", "Mo", "Mo", "Mo", "Mo", "C", "C", "C", "Mo", "Mo", "Mo", "Mo", "Mo", "Mo", "C", "C", "C", "Mo", "Mo", "Mo", "Mo", "Mo", "Mo", "C", "C", "C", "Mo", "Mo", "Mo", "Mo", "Mo", "Mo", "C", "C", "C", "Mo", "Mo", "Mo", "Mo", "Mo", "Mo", "C", "C", "C", "Mo", "Mo", "Mo", "Mo", "Mo", "Mo", "C", "C", "C", "Mo", "Mo", "Mo", "Mo", "Mo", "Mo", "C", "C", "C", "Mo", "Mo", "Mo", "Mo", "Mo", "Mo", "C", "C", "C", "Mo", "Mo", "Mo", "Mo", "Mo", "Mo"], "cartesian_positions_angstrom": [[-0.554, 6.092, -16.486], [-9.94, 6.07, -16.475], [-3.261, 10.179, -16.334], [-7.826, 6.002, -16.234], [1.544, 6.003, -16.128], [-5.169, 2.006, -16.088], [-5.007, 4.818, -15.875], [-7.741, 8.752, -15.788], [1.64, 8.842, -15.721], [-0.222, 0.617, -15.441], [-2.924, 4.624, -15.434], [-5.65, 8.587, -15.35], [-0.828, 4.488, -15.203], [-3.508, 8.48, -15.14], [-10.108, 4.489, -15.119], [-10.174, 7.422, -14.882], [-0.802, 7.407, -14.858], [-7.474, 3.455, -14.722], [-9.334, 9.216, -14.466], [-0.11, 9.274, -14.463], [-5.885, 6.725, -14.354], [-8.445, 11.01, -14.176], [-3.167, 3.0, -14.138], [-5.782, 9.973, -13.846], [-0.423, 1.946, -13.809], [-3.149, 5.874, -13.771], [-8.324, 6.051, -13.646], [0.42, 3.826, -13.519], [1.01, 5.742, -13.388], [-5.306, 4.297, -13.289], [-1.658, 9.738, -13.064], [1.758, 8.268, -12.914], [-4.185, 8.153, -12.644], [-10.76, 4.232, -12.569], [-1.348, 7.277, -12.439], [-1.472, 4.11, -12.489], [-8.15, 2.882, -11.824], [-7.872, 10.077, -11.686], [-3.554, 1.998, -11.646], [-3.962, 6.034, -11.291], [-8.096, 5.416, -11.284], [-0.016, 2.017, -11.219], [-0.136, 5.696, -10.967], [-6.044, 2.013, -10.327], [-5.93, 10.112, -10.089], [2.176, 5.976, -10.018], [-6.055, 6.003, -10.007], [-10.003, 6.073, -9.874], [-1.995, 2.0, -9.757], [-2.149, 6.002, -9.608], [-6.0, 3.944, -8.66], [-6.018, 8.069, -8.627], [-2.036, 8.182, -8.566], [-10.076, 4.005, -8.521], [-9.96, 8.062, -8.474], [1.974, 7.951, -8.492], [-2.045, 3.967, -8.304], [-8.009, 3.989, -7.166], [-4.041, 8.064, -7.139], [-0.044, 8.036, -7.105], [-7.96, 8.035, -7.09], [3.999, 8.007, -7.078], [0.048, 4.017, -7.054], [-4.108, 3.975, -7.043], [0.006, 1.996, -5.665], [-0.012, 6.034, -5.668], [-8.007, 5.996, -5.704], [-8.021, 10.024, -5.662], [-4.021, 1.983, -5.65], [-4.026, 6.04, -5.696], [-4.022, 10.045, -5.689], [-6.02, 10.033, -4.257], [-10.033, 6.02, -4.257], [-6.02, 2.007, -4.257], [-6.02, 6.02, -4.257], [2.007, 6.02, -4.257], [-2.007, 2.007, -4.257], [-2.007, 6.02, -4.257], [-10.033, 4.013, -2.838], [-10.033, 8.027, -2.838], [-6.02, 4.013, -2.838], [-6.02, 8.027, -2.838], [2.007, 8.027, -2.838], [-2.007, 4.013, -2.838], [-2.007, 8.027, -2.838], [-4.013, 8.027, -1.419], [-8.027, 4.013, -1.419], [0.0, 8.027, -1.419], [-4.013, 4.013, -1.419], [-8.027, 8.027, -1.419], [0.0, 0.0, -1.419], [0.0, 4.013, -1.419], [-4.013, 10.033, 0.0], [-8.027, 6.02, 0.0], [-4.013, 2.007, 0.0], [-4.013, 6.02, 0.0], [-8.027, 10.033, 0.0], [0.0, 2.007, 0.0], [0.0, 6.02, 0.0], [-2.007, 6.02, 1.419], [-6.02, 2.007, 1.419], [2.007, 6.02, 1.419], [-2.007, 2.007, 1.419], [-6.02, 6.02, 1.419], [-6.02, 10.033, 1.419], [-10.033, 6.02, 1.419], [-2.007, 8.027, 2.838], [-6.02, 4.013, 2.838], [2.007, 8.027, 2.838], [-2.007, 4.013, 2.838], [-6.02, 8.027, 2.838], [-10.033, 4.013, 2.838], [-10.033, 8.027, 2.838], [0.0, 4.013, 4.257], [0.0, 8.027, 4.257], [-8.027, 8.027, 4.257], [0.0, 0.0, 4.257], [-4.013, 4.013, 4.257], [-4.013, 8.027, 4.257], [-8.027, 4.013, 4.257], [-0.072, 6.011, 5.664], [-3.981, 2.053, 5.59], [-7.976, 10.032, 5.718], [0.031, 1.956, 5.767], [-4.029, 6.003, 5.676], [-4.033, 10.005, 5.611], [-8.091, 6.059, 5.79], [-1.99, 9.891, 6.899], [1.966, 6.061, 7.033], [-2.072, 2.074, 7.116], [-2.053, 5.914, 7.149], [-5.989, 6.032, 7.194], [-5.898, 9.769, 7.194], [-10.095, 5.999, 7.461], [0.858, 8.169, 8.304], [-6.237, 3.829, 8.308], [-1.828, 7.98, 8.448], [1.231, 4.133, 8.534], [-1.779, 3.969, 8.713], [-4.99, 7.906, 8.718], [-11.886, 4.194, 9.039], [-8.906, 2.967, 9.12], [-7.732, 6.445, 9.585], [2.324, 6.408, 9.568], [-4.135, 5.576, 9.987], [-7.222, 9.288, 9.957], [-4.797, 2.645, 9.981], [-1.879, 1.153, 10.375], [-9.869, 5.053, 10.341], [-3.179, 9.019, 10.443], [-0.208, 4.921, 10.554], [-0.284, 8.078, 10.715], [-7.15, 3.949, 10.734], [-9.691, 7.935, 10.868], [-6.265, 5.765, 10.984], [-8.902, 9.766, 11.329], [-2.757, 3.608, 11.293], [-5.51, 7.64, 11.346], [-8.031, 11.607, 11.58], [-5.466, 10.517, 11.748], [-0.065, 2.551, 11.793], [-2.713, 6.679, 11.858], [-0.625, 6.426, 11.926], [-3.356, 10.35, 12.025], [-10.027, 6.289, 12.034], [-7.909, 6.18, 12.402], [1.464, 6.306, 12.394], [-5.259, 2.228, 12.441], [-5.126, 5.016, 12.656], [-7.802, 8.967, 12.868], [-2.447, 1.009, 12.862], [-3.016, 4.905, 12.942], [-5.693, 8.88, 13.032], [-0.32, 0.92, 13.104], [-0.931, 4.787, 13.31], [-3.611, 8.765, 13.359], [-10.25, 4.753, 13.385], [-7.54, 3.579, 13.752], [-10.24, 7.623, 13.742], [-0.836, 7.614, 13.746], [2.573, 5.498, 14.072], [-4.098, 1.487, 14.038], [-6.731, 5.456, 14.004], [3.406, 7.364, 14.448], [-3.288, 3.373, 14.348], [-5.913, 7.32, 14.4], [-5.916, 10.199, 14.681], [-0.566, 2.218, 14.694], [-3.259, 6.228, 14.641], [-9.123, 4.059, 15.072], [0.193, 4.108, 15.022], [-2.446, 8.088, 15.034], [0.984, 5.978, 15.33], [-5.68, 1.96, 15.341], [-8.369, 5.97, 15.266], [-8.252, 8.844, 15.721], [1.096, 8.845, 15.709], [-5.589, 4.785, 15.665], [-0.819, 0.647, 16.05], [-3.499, 4.641, 15.995], [-6.157, 8.646, 16.03], [-10.742, 4.519, 16.362], [-1.406, 4.526, 16.346], [-4.051, 8.552, 16.349], [1.368, 3.318, 16.671], [-1.309, 7.363, 16.68], [-7.99, 3.311, 16.703], [0.802, 7.245, 17.005], [-5.878, 3.222, 17.03], [-8.563, 7.2, 16.98], [2.906, 7.05, 17.333], [-3.776, 3.062, 17.349], [-6.458, 7.03, 17.303], [-6.342, 9.884, 17.749], [-1.013, 1.874, 17.757], [-3.699, 5.922, 17.667], [-0.25, 3.775, 17.964], [-2.902, 7.808, 17.994], [-9.596, 3.75, 18.021], [0.556, 5.658, 18.328], [-2.106, 9.682, 18.381], [-8.8, 5.638, 18.345], [-8.806, 8.517, 18.606], [0.523, 8.563, 18.62], [-6.128, 4.518, 18.651], [-7.961, 10.386, 19.004], [-2.618, 2.37, 19.032], [-5.286, 6.392, 18.961], [-1.852, 4.264, 19.25], [-4.511, 8.292, 19.29], [-11.216, 4.258, 19.279], [0.905, 3.094, 19.636], [-1.777, 7.136, 19.676], [-8.454, 3.102, 19.754]]}}, {"contact_face": "(111)", "contact_strains_percent": [4.3, -5.8], "area_angstrom2": 96.6, "formula": "C32Ge94Mo72", "electron_barrier_eV": 0.51, "hole_barrier_eV": 0.15, "interface_energy_J_per_m2": 1.61, "depth_of_the_deepest_atom_whose_bonding_differs_from_the_bulks_angstrom": 4.2, "k_mesh": [4, 2, 1], "largest_force_eV_per_angstrom": 0.109, "relaxation_settled": true, "thickest_mixed_layer_angstrom": 0.5, "contact_atoms": 104, "contact_atoms_over_3.6_angstrom_from_the_semiconductors": 58, "structure_from_the_learned_potential": {"lattice_angstrom": [[8.027, 0.0, 0.0], [0.0, 12.04, 0.0], [1.545, 5.577, 35.153]], "species": ["Mo", "Mo", "Mo", "Mo", "Mo", "Mo", "C", "C", "C", "C", "Mo", "Mo", "Mo", "Mo", "C", "C", "C", "C", "Mo", "Mo", "Mo", "Mo", "Mo", "Mo", "Mo", "Mo", "Ge", "Ge", "Mo", "Mo", "Ge", "Ge", "Ge", "Ge", "Ge", "Ge", "Ge", "Ge", "Ge", "Ge", "Ge", "Ge", "Ge", "Ge", "Ge", "Ge", "Ge", "Ge", "Ge", "Ge", "Ge", "Ge", "Ge", "Ge", "Ge", "Ge", "Ge", "Ge", "Ge", "Ge", "Ge", "Ge", "Ge", "Ge", "Ge", "Ge", "Ge", "Ge", "Ge", "Ge", "Ge", "Ge", "Ge", "Ge", "Ge", "Ge", "Ge", "Ge", "Ge", "Ge", "Ge", "Ge", "Ge", "Ge", "Ge", "Ge", "Ge", "Ge", "Ge", "Ge", "Ge", "Ge", "Ge", "Ge", "Ge", "Ge", "Ge", "Ge", "Ge", "Ge", "Ge", "Ge", "Ge", "Ge", "Ge", "Ge", "Ge", "Ge", "Ge", "Ge", "Ge", "Ge", "Ge", "Ge", "Ge", "Ge", "Ge", "Ge", "Ge", "Ge", "Ge", "Mo", "Mo", "Ge", "Mo", "Mo", "Mo", "Mo", "Mo", "Mo", "Mo", "Mo", "C", "C", "C", "Mo", "C", "Mo", "Mo", "C", "Mo", "C", "C", "C", "Mo", "Mo", "Mo", "Mo", "Mo", "Mo", "Mo", "Mo", "Mo", "Mo", "Mo", "Mo", "C", "C", "C", "C", "Mo", "Mo", "Mo", "Mo", "C", "C", "C", "C", "Mo", "Mo", "Mo", "Mo", "Mo", "Mo", "Mo", "Mo", "Mo", "Mo", "Mo", "Mo", "C", "C", "C", "C", "Mo", "Mo", "Mo", "Mo", "C", "C", "C", "C", "Mo", "Mo", "Mo", "Mo", "Mo", "Mo"], "cartesian_positions_angstrom": [[6.563, 6.417, -13.879], [2.551, 0.399, -13.843], [3.985, 9.797, -13.334], [8.015, 3.766, -13.329], [3.607, 7.01, -13.043], [7.62, 0.994, -13.077], [2.312, 8.743, -12.784], [0.256, 5.735, -12.824], [6.315, 2.718, -12.772], [4.31, 11.779, -12.794], [4.987, 4.431, -12.633], [0.931, 10.422, -12.571], [0.642, 7.686, -12.317], [4.609, 1.72, -12.24], [5.417, 6.358, -12.096], [1.378, 0.328, -12.1], [3.327, 3.384, -11.948], [7.281, 9.304, -11.931], [2.076, 5.081, -11.905], [6.081, 11.044, -11.895], [1.666, 2.21, -11.436], [5.534, 8.225, -11.301], [7.111, 5.632, -11.111], [3.103, 11.632, -11.074], [6.982, 3.004, -10.832], [2.765, 9.043, -10.76], [3.89, 6.278, -10.344], [7.763, 0.514, -10.466], [7.88, 8.715, -9.966], [3.848, 3.683, -9.89], [1.258, 6.565, -9.918], [5.289, 1.368, -9.729], [4.908, 10.176, -9.715], [1.182, 3.95, -9.429], [1.149, 10.816, -9.337], [2.833, 1.306, -9.142], [6.049, 7.226, -8.779], [6.125, 4.539, -8.703], [2.208, 8.166, -8.341], [5.764, 11.719, -7.99], [3.934, 4.051, -7.293], [8.025, 4.015, -7.204], [8.039, 8.105, -7.161], [8.127, 11.905, -7.187], [4.268, 7.949, -7.047], [3.633, 0.139, -6.926], [4.018, 2.153, -5.652], [4.008, 5.95, -5.69], [3.988, 10.032, -5.677], [0.015, 1.965, -5.772], [0.03, 6.03, -5.742], [-0.005, 10.031, -5.636], [6.02, 10.033, -4.257], [6.02, 2.007, -4.257], [6.02, 6.02, -4.257], [2.007, 10.033, -4.257], [2.007, 2.007, -4.257], [2.007, 6.02, -4.257], [6.02, 12.04, -2.838], [6.02, 4.013, -2.838], [6.02, 8.027, -2.838], [2.007, 12.04, -2.838], [2.007, 4.013, -2.838], [2.007, 8.027, -2.838], [0.0, 8.027, -1.419], [0.0, 0.0, -1.419], [0.0, 4.013, -1.419], [4.013, 8.027, -1.419], [4.013, 0.0, -1.419], [4.013, 4.013, -1.419], [0.0, 10.033, 0.0], [0.0, 2.007, 0.0], [0.0, 6.02, 0.0], [4.013, 10.033, 0.0], [4.013, 2.007, 0.0], [4.013, 6.02, 0.0], [2.007, 6.02, 1.419], [2.007, 10.033, 1.419], [2.007, 2.007, 1.419], [6.02, 6.02, 1.419], [6.02, 10.033, 1.419], [6.02, 2.007, 1.419], [2.007, 8.027, 2.838], [2.007, 12.04, 2.838], [2.007, 4.013, 2.838], [6.02, 8.027, 2.838], [6.02, 12.04, 2.838], [6.02, 4.013, 2.838], [4.013, 4.013, 4.257], [4.013, 8.027, 4.257], [4.013, 0.0, 4.257], [8.027, 4.013, 4.257], [8.027, 8.027, 4.257], [8.027, 0.0, 4.257], [3.995, 6.009, 5.759], [4.0, 10.03, 5.637], [3.983, 2.02, 5.707], [8.039, 5.98, 5.712], [8.042, 10.064, 5.652], [8.008, 2.002, 5.669], [6.011, 10.038, 7.009], [2.023, 10.077, 7.07], [6.018, 2.07, 7.122], [1.95, 1.959, 7.117], [6.054, 5.883, 7.17], [1.963, 5.945, 7.258], [6.25, 8.027, 8.402], [6.034, 0.017, 8.418], [1.812, 8.112, 8.516], [2.129, 12.024, 8.589], [1.897, 3.828, 8.732], [6.104, 3.915, 8.761], [4.086, 8.102, 9.473], [7.963, 11.758, 9.861], [3.891, 3.258, 10.11], [7.931, 8.824, 10.138], [4.775, 0.257, 10.531], [0.65, 3.381, 10.909], [5.055, 6.207, 10.9], [5.163, 9.651, 11.07], [1.593, 6.407, 11.098], [2.18, 0.518, 11.142], [6.146, 4.066, 11.363], [2.239, 10.065, 11.534], [7.324, 1.357, 11.918], [3.466, 7.838, 12.049], [7.253, 10.681, 12.199], [3.192, 4.7, 12.187], [4.552, 2.015, 12.458], [0.516, 8.115, 12.619], [0.163, 5.225, 12.914], [4.178, 11.211, 12.995], [2.915, 0.89, 13.086], [6.996, 6.938, 13.166], [4.936, 3.912, 13.13], [1.644, 2.578, 13.278], [0.852, 10.014, 13.303], [5.754, 8.608, 13.486], [5.324, 5.883, 13.656], [6.017, 10.593, 13.907], [1.262, 11.939, 13.845], [7.96, 1.594, 13.866], [1.966, 4.542, 13.887], [4.005, 7.606, 14.002], [6.668, 3.28, 14.143], [2.581, 9.343, 14.273], [2.298, 6.538, 14.4], [6.269, 0.505, 14.406], [3.745, 3.842, 14.916], [7.727, 9.892, 15.05], [3.478, 1.127, 15.154], [7.52, 7.132, 15.241], [4.912, 10.47, 15.719], [0.882, 4.464, 15.68], [4.541, 7.691, 16.009], [0.51, 1.66, 15.948], [3.227, 9.404, 16.266], [7.238, 3.378, 16.2], [5.193, 0.392, 16.237], [1.224, 6.41, 16.24], [5.942, 5.08, 16.364], [1.925, 11.119, 16.455], [5.58, 2.341, 16.786], [1.569, 8.353, 16.84], [6.325, 7.016, 16.984], [2.317, 1.035, 16.944], [0.274, 10.06, 17.055], [4.282, 4.031, 16.969], [6.986, 11.777, 17.224], [3.005, 5.744, 17.204], [6.62, 8.966, 17.552], [2.591, 2.97, 17.505], [0.035, 6.288, 18.009], [4.044, 0.316, 18.017], [3.797, 9.579, 18.283], [7.785, 3.557, 18.247], [5.213, 6.893, 18.776], [1.194, 0.892, 18.739], [4.817, 4.113, 19.034], [0.804, 10.146, 19.082], [3.521, 5.811, 19.266], [7.53, 11.851, 19.256], [5.502, 8.846, 19.346], [1.469, 2.832, 19.327], [6.253, 1.511, 19.47], [2.249, 7.517, 19.461], [5.876, 10.806, 19.895], [1.863, 4.773, 19.898], [6.622, 3.452, 20.015], [2.62, 9.462, 20.018], [0.574, 6.498, 20.04], [4.587, 0.492, 20.06], [7.29, 8.213, 20.329], [3.265, 2.212, 20.316], [6.93, 5.405, 20.548], [2.93, 11.418, 20.536], [0.306, 2.715, 21.136], [4.332, 8.735, 21.123]]}, "structure_relaxed_in_r2scan": {"lattice_angstrom": [[8.027, 0.0, 0.0], [0.0, 12.04, 0.0], [1.67, 5.576, 35.132]], "species": ["Mo", "Mo", "Mo", "Mo", "Mo", "Mo", "C", "C", "C", "C", "Mo", "Mo", "Mo", "Mo", "C", "C", "C", "C", "Mo", "Mo", "Mo", "Mo", "Mo", "Mo", "Mo", "Mo", "Ge", "Ge", "Mo", "Mo", "Ge", "Ge", "Ge", "Ge", "Ge", "Ge", "Ge", "Ge", "Ge", "Ge", "Ge", "Ge", "Ge", "Ge", "Ge", "Ge", "Ge", "Ge", "Ge", "Ge", "Ge", "Ge", "Ge", "Ge", "Ge", "Ge", "Ge", "Ge", "Ge", "Ge", "Ge", "Ge", "Ge", "Ge", "Ge", "Ge", "Ge", "Ge", "Ge", "Ge", "Ge", "Ge", "Ge", "Ge", "Ge", "Ge", "Ge", "Ge", "Ge", "Ge", "Ge", "Ge", "Ge", "Ge", "Ge", "Ge", "Ge", "Ge", "Ge", "Ge", "Ge", "Ge", "Ge", "Ge", "Ge", "Ge", "Ge", "Ge", "Ge", "Ge", "Ge", "Ge", "Ge", "Ge", "Ge", "Ge", "Ge", "Ge", "Ge", "Ge", "Ge", "Ge", "Ge", "Ge", "Ge", "Ge", "Ge", "Ge", "Ge", "Ge", "Ge", "Mo", "Mo", "Ge", "Mo", "Mo", "Mo", "Mo", "Mo", "Mo", "Mo", "Mo", "C", "C", "C", "Mo", "C", "Mo", "Mo", "C", "Mo", "C", "C", "C", "Mo", "Mo", "Mo", "Mo", "Mo", "Mo", "Mo", "Mo", "Mo", "Mo", "Mo", "Mo", "C", "C", "C", "C", "Mo", "Mo", "Mo", "Mo", "C", "C", "C", "C", "Mo", "Mo", "Mo", "Mo", "Mo", "Mo", "Mo", "Mo", "Mo", "Mo", "Mo", "Mo", "C", "C", "C", "C", "Mo", "Mo", "Mo", "Mo", "C", "C", "C", "C", "Mo", "Mo", "Mo", "Mo", "Mo", "Mo"], "cartesian_positions_angstrom": [[6.516, 6.462, -13.875], [2.538, 0.45, -13.828], [3.939, 9.794, -13.304], [7.988, 3.801, -13.304], [3.579, 6.958, -13.065], [7.588, 1.012, -13.048], [2.289, 8.74, -12.774], [0.227, 5.758, -12.819], [6.284, 2.747, -12.767], [4.258, 11.77, -12.766], [4.959, 4.435, -12.617], [0.901, 10.451, -12.67], [0.618, 7.718, -12.317], [4.64, 1.705, -12.215], [5.392, 6.357, -12.071], [1.346, 0.351, -12.096], [3.311, 3.38, -11.944], [7.273, 9.325, -11.953], [2.102, 5.138, -11.886], [6.11, 11.082, -11.918], [1.642, 2.261, -11.421], [5.475, 8.262, -11.404], [7.104, 5.684, -11.092], [3.027, 11.616, -11.076], [6.971, 3.079, -10.842], [2.679, 9.113, -10.734], [3.868, 6.304, -10.301], [7.746, 0.612, -10.394], [7.692, 8.68, -9.964], [3.824, 3.645, -9.916], [1.229, 6.644, -9.885], [5.283, 1.423, -9.74], [4.93, 10.157, -9.726], [1.186, 3.984, -9.429], [1.02, 10.776, -9.322], [2.822, 1.251, -9.111], [5.988, 7.155, -8.785], [6.074, 4.52, -8.673], [2.212, 8.25, -8.285], [5.759, 11.736, -8.036], [3.892, 4.071, -7.298], [8.005, 4.009, -7.211], [8.024, 8.1, -7.169], [8.091, 11.868, -7.174], [4.27, 7.937, -7.048], [3.683, 0.15, -6.889], [4.025, 2.182, -5.644], [4.009, 5.954, -5.678], [3.983, 10.02, -5.677], [0.021, 1.957, -5.782], [0.028, 6.034, -5.748], [-0.012, 9.995, -5.627], [6.02, 10.033, -4.257], [6.02, 2.007, -4.257], [6.02, 6.02, -4.257], [2.007, 10.033, -4.257], [2.007, 2.007, -4.257], [2.007, 6.02, -4.257], [6.02, 12.04, -2.838], [6.02, 4.013, -2.838], [6.02, 8.027, -2.838], [2.007, 12.04, -2.838], [2.007, 4.013, -2.838], [2.007, 8.027, -2.838], [0.0, 8.027, -1.419], [0.0, 0.0, -1.419], [0.0, 4.013, -1.419], [4.013, 8.027, -1.419], [4.013, 0.0, -1.419], [4.013, 4.013, -1.419], [0.0, 10.033, 0.0], [0.0, 2.007, 0.0], [0.0, 6.02, 0.0], [4.013, 10.033, 0.0], [4.013, 2.007, 0.0], [4.013, 6.02, 0.0], [2.007, 6.02, 1.419], [2.007, 10.033, 1.419], [2.007, 2.007, 1.419], [6.02, 6.02, 1.419], [6.02, 10.033, 1.419], [6.02, 2.007, 1.419], [2.007, 8.027, 2.838], [2.007, 12.04, 2.838], [2.007, 4.013, 2.838], [6.02, 8.027, 2.838], [6.02, 12.04, 2.838], [6.02, 4.013, 2.838], [4.013, 4.013, 4.257], [4.013, 8.027, 4.257], [4.013, 0.0, 4.257], [8.027, 4.013, 4.257], [8.027, 8.027, 4.257], [8.027, 0.0, 4.257], [4.015, 6.006, 5.738], [3.995, 10.033, 5.66], [3.965, 2.029, 5.69], [8.054, 5.976, 5.701], [8.036, 10.07, 5.643], [7.989, 1.999, 5.676], [6.028, 10.023, 7.03], [1.992, 10.108, 7.083], [5.98, 2.093, 7.114], [1.948, 1.97, 7.115], [6.069, 5.852, 7.138], [1.994, 5.92, 7.228], [6.246, 7.973, 8.367], [5.974, 0.03, 8.407], [1.854, 8.098, 8.457], [2.098, 12.052, 8.622], [1.874, 3.836, 8.738], [6.134, 3.935, 8.768], [4.097, 8.156, 9.472], [7.858, 12.064, 9.911], [3.835, 3.233, 10.171], [7.982, 8.449, 10.15], [4.71, 0.288, 10.53], [0.525, 3.504, 10.875], [5.041, 6.252, 10.898], [5.249, 9.692, 11.052], [1.582, 6.347, 11.117], [2.064, 0.49, 11.146], [6.027, 4.072, 11.358], [2.141, 10.046, 11.472], [7.324, 1.472, 11.966], [3.47, 7.903, 12.059], [7.366, 10.692, 12.103], [3.215, 4.71, 12.254], [4.496, 1.994, 12.492], [0.523, 8.085, 12.675], [0.183, 5.202, 13.016], [4.108, 11.145, 12.956], [2.88, 0.87, 13.091], [6.974, 6.915, 13.095], [4.925, 3.886, 13.19], [1.593, 2.604, 13.219], [0.854, 10.007, 13.31], [5.745, 8.62, 13.479], [5.326, 5.889, 13.662], [6.046, 10.62, 13.816], [1.275, 11.92, 13.881], [7.997, 1.58, 13.926], [2.011, 4.534, 13.947], [4.031, 7.593, 14.009], [6.672, 3.293, 14.161], [2.588, 9.338, 14.286], [2.312, 6.552, 14.359], [6.278, 0.516, 14.329], [3.742, 3.8, 14.953], [7.726, 9.872, 15.051], [3.526, 1.141, 15.129], [7.559, 7.125, 15.188], [4.969, 10.467, 15.686], [0.907, 4.473, 15.707], [4.572, 7.701, 16.028], [0.533, 1.657, 15.973], [3.27, 9.408, 16.259], [7.255, 3.391, 16.206], [5.225, 0.389, 16.187], [1.268, 6.418, 16.22], [5.967, 5.092, 16.363], [1.948, 11.128, 16.431], [5.623, 2.329, 16.81], [1.618, 8.346, 16.871], [6.392, 7.028, 16.977], [2.36, 1.034, 16.937], [0.326, 10.059, 17.053], [4.35, 4.035, 16.995], [7.038, 11.794, 17.176], [3.074, 5.754, 17.181], [6.682, 8.974, 17.543], [2.646, 2.973, 17.488], [0.072, 6.3, 18.007], [4.08, 0.315, 18.001], [3.883, 9.579, 18.262], [7.865, 3.565, 18.24], [5.281, 6.904, 18.791], [1.256, 0.888, 18.757], [4.881, 4.12, 19.052], [0.869, 10.145, 19.089], [3.583, 5.834, 19.244], [7.573, 11.876, 19.215], [5.573, 8.859, 19.345], [1.538, 2.835, 19.315], [6.296, 1.55, 19.413], [2.308, 7.542, 19.425], [5.965, 10.819, 19.892], [1.962, 4.778, 19.895], [6.706, 3.482, 20.023], [2.708, 9.48, 20.02], [0.668, 6.504, 20.051], [4.666, 0.495, 20.037], [7.396, 8.235, 20.304], [3.355, 2.224, 20.285], [7.002, 5.435, 20.545], [2.993, 11.45, 20.505], [0.373, 2.704, 21.114], [4.401, 8.737, 21.119]]}}], "notes_on_the_results": {"notes": ["at hole barriers under 0.02 eV the Fermi level is inside r²SCAN's own valence band, whose holes may hold the barrier up", "the search could add or remove atoms at the chemical potentials given, as if from a reservoir, and the interface energy includes what that gained; had the two crystals been their only source, with pure elements left over, the same cells would give 1.78 J/m², or less if those elements reacted in turn"]}, "run_times": ["structure search with the learned potential PET-MAD, 3 runs (198 to 237 atoms): 508 to 1,007 s each on 16 vCPUs (AMD EPYC, Intel Xeon).", "r²SCAN relaxation in our DFT code (234 atoms): 1,189 s on 60 vCPUs (Intel Xeon).", "r²SCAN single point in our DFT code (234 atoms): 648 s on 60 vCPUs (AMD EPYC).", "r²SCAN relaxation in our DFT code (198 atoms): 903 s on 16 vCPUs (AMD EPYC).", "r²SCAN single point in our DFT code (198 atoms): 152 s on 60 vCPUs (AMD EPYC)."]}